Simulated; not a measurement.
{"formula": "LiSr3SbO6", "space_group": "R-3c", "property": "surface energy and band edges", "of": {"face": "(0 1 -1 2)", "termination": "half a plane of LiSr, with O at 0.65 Å beneath it as cut"}, "method": {"name": "r²SCAN on a slab, with HSE06 for the band edges that are marked so", "program": "dft", "known_error": "In our tests on ten faces, ionisation energies were on average 0.4 eV off in HSE06 and 0.8 in r²SCAN, and up to 1.1 and 1.7 too low (MgO), and seven faces' affinities 0.3 and 0.4 eV off on average, and up to 0.9 and 1.2; the surface energy is untested."}, "notes": ["The band edges are the crystal's own, and leave out the face's states in the gap.", "The cut leaves half of one plane on each side, and a face that ends in a whole plane can have very different values.", "The cut breaks 18.1 Sr–O (2.46 to 2.88 Å) and 9.1 Li–O (2.29 Å) bonds per nm², for the two new faces together.", "The slab is bare and stoichiometric. A learned potential (PET-OMat) chose its cut and starting positions, from which r²SCAN relaxed it, with its middle held. A reconstruction may have been missed.", "The values leave out spin–orbit coupling.", "The remaining notes are on the crystal's structure and ground state.", "The gap in r²SCAN is typically 20 to 30% too narrow, by our tests."], "caution": "Some of these results are doubtful; see the notes after them.", "structure": {"cell": {"a": 9.785, "c": 11.204}, "sites": [["Li", "6a", 0, 0, 0.25], ["Sr", "18e", 0.3517, 0, 0.25], ["Sb", "6b", 0, 0, 0], ["O", "36f", 0.0236, 0.1757, 0.3953]], "relaxed_in": "r²SCAN", "starting_structure": "a calculated one from the Materials Project", "slab": {"atoms": 110, "thickness_A": 23.4, "surface_cell": {"a": 6.77, "b": 9.78, "gamma": 90.0}}}, "values": {"surface_energy_J_per_m2": 1.09, "ionisation_energy_eV": 3.65, "electron_affinity_eV": -0.41, "ionisation_energy_hse06_eV": 4.36, "electron_affinity_hse06_eV": -0.7, "gap_at_face_eV": 2.91, "empty_surface_states_below_conduction_bottom_eV": 1.15, "tensile_surface_stress_averaged_over_directions_N_per_m": 0.4, "outer_atoms_move_out_from_slab_middle_A": {"Li": -0.23, "Sr": -0.23}}, "ground_state": {"method": "r²SCAN", "program": "dft", "energy_above_hull_meV_per_atom": 0, "magnetic_order": "none"}, "notes_on_the_results": {"notes": ["The lowest of the face's empty states lies only 0.74 eV under the vacuum level, and so may reach well outside the face."]}, "run_times": {"this_property": ["The learned potential PET-OMat, first guess at the structure, which DFT may not use (22 atoms): 13 s on 4 vCPUs (AMD EPYC).", "The learned potential PET-OMat, screening and relaxations of candidate slabs, 3 runs (at most 128 atoms): from 70 s (1 face) to 7.0 min (12 faces) on 16 vCPUs (Intel Xeon), summing to 12 min.", "r²SCAN relaxation in a fixed cell, 5 runs (cell with vacuum): from 59 s (66 atoms, 6 k-points, 8 steps) to 91 s (110 atoms, 6 k-points, 5 steps) on 16 vCPUs (Intel Xeon), summing to 5.6 min.", "r²SCAN single point, 11 runs: from 20 s (44 atoms, 36 k-points) to 4.2 min (66 atoms, 64 k-points, cell with vacuum) on 16 vCPUs (Intel Xeon), summing to 14 min.", "r²SCAN single point, 3 runs (22 atoms): from 17 s (36 k-points) to 27 s (54 k-points) on 4 vCPUs (Intel Xeon), summing to 66 s.", "r²SCAN single point with band energies, 2 runs (110 atoms, 9 k-points, bands at 17 k-points, cell with vacuum): 2.4 to 3.0 min each on 16 vCPUs (Intel Xeon).", "r²SCAN single point with band energies (22 atoms, 3×3×3 k-mesh, bands at 1 k-point): 11 s on 4 vCPUs (Intel Xeon).", "HSE06 single point with band energies (22 atoms, 3×3×3 k-mesh, bands at 2 k-points): 42 s on 16 vCPUs (Intel Xeon).", "HSE06 single point, 2 runs (66 atoms, 4 k-points, cell with vacuum): 1.8 to 2.0 min each on 16 vCPUs (Intel Xeon).", "Together these used 11 vCPU-hours.", "These runs were for 4 cuts of its faces together."]}}